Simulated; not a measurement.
{"formula": "IrBrCl2", "space_group": "C2/m", "property": "band gap", "method": {"name": "HSE06, without phonons or spin–orbit coupling, but for the values that name the coupling", "program": "dft", "known_error": "We have no test on such crystals, and in our tests on nine compounds of Pd, Pt or Ir without moments, none an oxide, fluoride or chloride, HSE06 missed the measured gap by 0.3 eV on average, either way."}, "notes": ["If this gap lies between the filled and the empty d levels of Ir, excitations within that shell can absorb light far below it.", "HSE06's band edges were sought on its k-mesh, at points where the ground state's bands lie at or near their edges, and where its own levels pointed to a narrower gap. So a place that symmetry doesn't fix is usually taken from those bands, and is only rough.", "The change that spin–orbit coupling makes to the gap is from HSE06 made self-consistent with it.", "Coordinates of k are in the reciprocal axes of the conventional cell."], "structure": {"cell": {"a": 6.059, "b": 10.79, "c": 6.012, "beta": 107.44}, "sites": [["Ir", "4g", 0, 0.1688, 0], ["Br", "4i", 0.2281, 0, 0.2421], ["Cl", "8j", 0.2443, 0.3227, 0.2268]], "relaxed_in": "r²SCAN+rVV10", "starting_structure": "a calculated one, made by putting other elements into a structure from the Materials Project or the Crystallography Open Database and relaxing it with the learned potential PET-OMat"}, "values": {"band_gap_eV": 2.96, "gap_type": "indirect", "valence_top_at": "zone-boundary point k = (0, 1, 0)", "conduction_bottom_at": "near k = (0.17, 1, 0.35)", "least_direct_gap_eV": 3.04, "least_direct_gap_at": "zone-boundary point k = (0, 1, 0)", "band_gap_with_spin_orbit_eV": 2.93, "least_direct_gap_with_spin_orbit_eV": 3.0}, "ground_state": {"method": "r²SCAN+rVV10", "program": "dft", "energy_above_hull_meV_per_atom": 2, "band_gap_eV": 1.88, "band_gap_with_spin_orbit_eV": 1.83, "magnetic_order": "none"}, "run_times": {"this_property": ["HSE06 single point with band energies, 2 runs (8 atoms): 10 s (60 k-points, bands at 8 k-points) and 10 s (3×3×3 k-mesh, bands at 2 k-points) on 16 vCPUs (Intel Xeon).", "HSE06+SOC single point with band energies (8 atoms, 3×3×3 k-mesh, bands at 2 k-points): 93 s on 16 vCPUs (Intel Xeon).", "Together these used 30 vCPU-minutes."]}}